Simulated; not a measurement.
{"formula": "KOs2O6", "space_group": "Fd-3m", "property": "sound speeds, the Debye temperature, and rough estimates of the thermal conductivity", "method": {"name": "Christoffel's equation for sound, starting from the crystal as relaxed in revPBE+D3", "program": "dft", "run_in": "revPBE+D3", "by_quantity": ["Debye temperature, longitudinal speed of sound, transverse speed of sound: revPBE+D3, from the elastic constants"], "in_general": "The elastic constants, from strained cells in the ground state's own method, give the speeds and the Debye temperature. Cahill's model gives the conductivity of a glass, and Slack's formula a rough one for the crystal, with no scattering calculated and the anharmonicity guessed from Poisson's ratio. In our test on 51 measured crystals, with r²SCAN's elastic constants, Slack's was typically off by a factor of 2.6, either way. The ground state's own program gives the stresses. Our own scripts fit the elastic constants to them, and apply the published formulas."}, "structure": {"origin_choice": 2, "cell": {"a": 10.156}, "sites": [["K", "8a", 0.125, 0.125, 0.125], ["Os", "16d", 0.5, 0.5, 0.5], ["O", "48f", 0.4337, 0.125, 0.125]], "relaxed_in": "revPBE+D3", "starting_structure": "a measured one from the Crystallography Open Database"}, "values": {"longitudinal_sound_speed_of_a_polycrystal_in_km/s": 6.05, "shear_sound_speed_of_a_polycrystal_in_km/s": 3.55, "Debye_mean_of_the_sound_speeds_in_km/s": 3.92, "highest_sound_speed_in_any_direction_in_km/s": 6.25, "lowest_sound_speed_in_any_direction_in_km/s": 3.21, "acoustic_impedance_of_a_polycrystal_in_MRayl": 39.6, "Debye_temperature_from_the_elastic_constants_in_K": 478, "least_lattice_thermal_conductivity_at_300_K_by_Cahill's_model_in_W/(m_K)": 1.06, "lattice_thermal_conductivity_at_300_K_by_Slack's_formula_in_W/(m_K)": null}, "notes_on_the_results": {"notes": ["Sound, from the elastic constants by the DFT code's revPBE+D3: in a polycrystal 6.05 km/s lengthwise and 3.55 in shear, from a bulk modulus of 130 GPa, a shear modulus of 82.2 GPa and a density of 6.54 g/cm³. Its acoustic impedance is 39.6 MRayl.", "The three waves' speeds in km/s are 5.80, 3.79 and 3.79 along a. Over all directions they range from 3.21 to 6.25.", "Debye temperature: 478 K, from a mean speed of 3.92 km/s, which is over the single crystal's directions and weights the slowest waves most.", "Cahill's model gives 1.06 W/(m K) at 300 K for the conductivity that its lattice would have as a glass, which is roughly the least that it could have.", "In revPBE+D3 it is a metal, whose electrons carry and scatter heat, so Slack's estimate is left out."]}, "run_times": {"this_calculation": ["revPBE+D3 relaxation in a fixed cell for the elastic constants, 2 runs (18 atoms, 10×10×10 k-mesh): 75 s (5 steps) and 91 s (6 steps) on 16 vCPUs (AMD EPYC)."]}}